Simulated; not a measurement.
{"material": "amorphous AlN on GaSb", "family": "amorphous insulators on silicon, germanium and other cubic channels", "design": {"channel": "GaSb", "host": "Al", "guest": null, "share": 0.1, "nitrogen": 1}, "what": "one periodic stack of amorphous AlN and GaSb(001), with two interfaces", "formula": "Al110Ga48N118Sb40", "method": "A stack is periodic, with two abrupt interfaces on GaSb(001), and has no native oxide, interlayer, hydrogen or fixed charge. Both of the channel's faces end in Ga. The insulator has just enough extra anions to take the electrons of the faces' cut bonds. The insulator was melted and quenched between the faces by the learned potential PET-MAD, with every mass set to 25 u, under restraints that keep the channel whole, its back bonds free of anions, the anions apart and the film unpolarised. Then r²SCAN relaxed it for up to about eight steps at one k-point, with the channel's inner planes held, and lined up the two sides by the potentials at their atoms. The insulator's edges are medians over 6 cells of the glass alone, which PET-MAD quenched and r²SCAN relaxed. They are from PBE0 with 1/ε∞ of exact exchange, in one snapshot of PET-MAD's zero-point and 300 K vibrations. The channel's edges are HSE06's at r²SCAN's lattice, with the valence edge raised as spin–orbit coupling raises r²SCAN's. The code is our DFT code, but for the channel's lattice and spin–orbit shift and the glass's ε∞, which are VASP's.", "check_against_measurements": {"summary": "This method failed its check, against internal photoemission from one group on 12 channels and photoemission from seven groups on silicon. Between channels, a change in the insulator's conduction edge over the channel's valence edge was 0.68 eV off (root mean square), where 0.5 was allowed and predicting no change gives 0.70. A change of insulator was 0.69 eV off for electrons, against 0.64, and 0.87 for holes, against 0.92. Without silica, both were about twice as far off as predicting no change. Against internal photoemission, the conduction edges of insulators other than silica lay 0.5 eV too low on silicon, on average, and 0.5 eV too high on germanium. Barriers for holes were 0.7 eV too high on average, and Al₂O₃'s and HfO₂'s on silicon 0.9 to 2.3 eV too high. Nine of the alloy channels weren't compared, SiGe among them. The channel's gap, which the barrier for electrons subtracts, is unchecked, as are the density, the permittivity and the bonds.", "properties": {}}, "caveats": ["The potential feels no long-range field, and it sets where the ions near the interface end up, and so the interface's dipole. Melting eight pairs again in r²SCAN moved their mean barriers by up to 0.7 eV, and the standard errors leave that out.", "A stack has a gap if r²SCAN gives it over 0.3 eV at its one k-point. The others are averaged in, and the mean is unsound if they are the majority.", "By our own rule, a cell is partly crystallised if its cations' strongest Bragg peak is over half a perfect crystal's. Glassy ones have 0.15 to 0.4 of it, and some lie between.", "The hybrid's gaps of these glasses can miss those of real films by about 2 eV either way. Silica's is 9.9 eV against a measured 8.9 (Afanas'ev and Stesmans, 2000)."], "this_stack": {"electron_barrier_ev": 1.512, "hole_barrier_ev": 1.61, "r2scan_gap_at_one_k_point_ev": 0.246}, "mean_of_all_stacks": {"electron_barrier_ev": 1.417, "hole_barrier_ev": 1.705, "percent_with_a_gap": 50.0}, "partly_crystallised": false, "strongest_bragg_peak_of_the_cations": 0.174, "mean_atom_of_the_channel_faces": {"bonds_to_insulator_anions": 1.688, "bonds_to_insulator_cations": 0.438, "bonds_along_the_face": 0.125, "share_with_under_four_bonds": 0.312}, "largest_force_left_ev_angstrom": 1.078, "quench_ps": 13.8, "structure_from_learned_potential": {"lattice_angstrom": [[12.272, 0.0, 0.0], [0.0, 12.272, 0.0], [0.0, 0.0, 34.814]], "sites_fractional": [["Ga", 0.9704, 0.0176, 0.4273], ["Ga", 0.2967, 0.2995, 0.4458], ["Ga", 0.0514, 0.5271, 0.4507], ["Ga", 0.2621, 0.7126, 0.4541], ["Ga", 0.5031, 0.0215, 0.4486], ["Ga", 0.725, 0.2185, 0.4373], ["Ga", 0.5282, 0.4516, 0.4568], ["Ga", 0.7533, 0.7507, 0.4494], ["Sb", 0.143, 0.3907, 0.3985], ["Sb", 0.3733, 0.1323, 0.4001], ["Sb", 0.1179, 0.8727, 0.4053], ["Sb", 0.3897, 0.6149, 0.4021], ["Sb", 0.6297, 0.3753, 0.3962], ["Sb", 0.8623, 0.1443, 0.3855], ["Sb", 0.6235, 0.8793, 0.4024], ["Sb", 0.8787, 0.6172, 0.4037], ["Ga", 0.016, 0.2683, 0.3523], ["Ga", 0.2491, 0.0032, 0.3563], ["Ga", 0.995, 0.7484, 0.3565], ["Ga", 0.2616, 0.5105, 0.3532], ["Ga", 0.4975, 0.2498, 0.3539], ["Ga", 0.7416, 0.9914, 0.3517], ["Ga", 0.4985, 0.751, 0.3567], ["Ga", 0.7564, 0.5048, 0.3542], ["Sb", 0.125, 0.125, 0.3084], ["Sb", 0.375, 0.375, 0.3084], ["Sb", 0.125, 0.625, 0.3084], ["Sb", 0.375, 0.875, 0.3084], ["Sb", 0.625, 0.125, 0.3084], ["Sb", 0.875, 0.375, 0.3084], ["Sb", 0.625, 0.625, 0.3084], ["Sb", 0.875, 0.875, 0.3084], ["Ga", 0.0, 0.0, 0.2644], ["Ga", 0.25, 0.25, 0.2644], ["Ga", 0.0, 0.5, 0.2644], ["Ga", 0.25, 0.75, 0.2644], ["Ga", 0.5, 0.0, 0.2644], ["Ga", 0.75, 0.25, 0.2644], ["Ga", 0.5, 0.5, 0.2644], ["Ga", 0.75, 0.75, 0.2644], ["Sb", 0.125, 0.375, 0.2203], ["Sb", 0.375, 0.125, 0.2203], ["Sb", 0.125, 0.875, 0.2203], ["Sb", 0.375, 0.625, 0.2203], ["Sb", 0.625, 0.375, 0.2203], ["Sb", 0.875, 0.125, 0.2203], ["Sb", 0.625, 0.875, 0.2203], ["Sb", 0.875, 0.625, 0.2203], ["Ga", 0.0, 0.25, 0.1762], ["Ga", 0.25, 0.0, 0.1762], ["Ga", 0.0, 0.75, 0.1762], ["Ga", 0.25, 0.5, 0.1762], ["Ga", 0.5, 0.25, 0.1762], ["Ga", 0.75, 0.0, 0.1762], ["Ga", 0.5, 0.75, 0.1762], ["Ga", 0.75, 0.5, 0.1762], ["Sb", 0.125, 0.125, 0.1322], ["Sb", 0.375, 0.375, 0.1322], ["Sb", 0.125, 0.625, 0.1322], ["Sb", 0.375, 0.875, 0.1322], ["Sb", 0.625, 0.125, 0.1322], ["Sb", 0.875, 0.375, 0.1322], ["Sb", 0.625, 0.625, 0.1322], ["Sb", 0.875, 0.875, 0.1322], ["Ga", 0.0008, 0.0021, 0.0873], ["Ga", 0.2538, 0.245, 0.0874], ["Ga", 0.9884, 0.5141, 0.0866], ["Ga", 0.2498, 0.7529, 0.0855], ["Ga", 0.498, 0.0036, 0.0884], ["Ga", 0.7473, 0.2555, 0.0863], ["Ga", 0.5047, 0.4981, 0.0918], ["Ga", 0.7544, 0.747, 0.0862], ["Sb", 0.1282, 0.3819, 0.0468], ["Sb", 0.381, 0.1262, 0.0425], ["Sb", 0.1215, 0.8823, 0.0407], ["Sb", 0.3969, 0.6287, 0.0476], ["Sb", 0.625, 0.3916, 0.0438], ["Sb", 0.8777, 0.1309, 0.0409], ["Sb", 0.6454, 0.901, 0.0465], ["Sb", 0.8652, 0.6242, 0.0374], ["Ga", 0.0053, 0.2639, 0.0014], ["Ga", 0.2649, 0.9904, 0.9963], ["Ga", 0.9495, 0.8036, 0.0022], ["Ga", 0.2848, 0.4753, 0.0073], ["Ga", 0.49, 0.2783, 0.9998], ["Ga", 0.816, 0.9606, 0.9971], ["Ga", 0.5624, 0.7403, 0.0098], ["Ga", 0.6819, 0.5323, 0.9843], ["Al", 0.3935, 0.8822, 0.6582], ["N", 0.0107, 0.2678, 0.872], ["Al", 0.4044, 0.6177, 0.8739], ["Al", 0.822, 0.6801, 0.5216], ["Al", 0.2396, 0.7961, 0.8768], ["Al", 0.7517, 0.986, 0.585], ["Al", 0.5766, 0.3796, 0.5444], ["N", 0.7893, 0.3107, 0.8228], ["N", 0.4074, 0.2527, 0.897], ["Al", 0.6984, 0.5914, 0.7365], ["N", 0.6801, 0.7291, 0.5014], ["N", 0.3706, 0.5663, 0.6204], ["N", 0.0777, 0.1635, 0.5263], ["Al", 0.7964, 0.4607, 0.8117], ["N", 0.0553, 0.2308, 0.7931], ["Al", 0.9128, 0.1125, 0.6186], ["N", 0.4423, 0.088, 0.8234], ["Al", 0.9069, 0.2112, 0.7044], ["N", 0.0369, 0.888, 0.5275], ["Al", 0.3949, 0.8774, 0.7418], ["Al", 0.1411, 0.2344, 0.8381], ["Al", 0.7602, 0.4029, 0.5128], ["N", 0.2902, 0.5821, 0.9675], ["Al", 0.7321, 0.0848, 0.6612], ["N", 0.603, 0.5415, 0.6437], ["Al", 0.3416, 0.6713, 0.6605], ["N", 0.056, 0.5746, 0.5672], ["N", 0.3663, 0.361, 0.9764], ["Al", 0.3499, 0.0075, 0.5846], ["Al", 0.468, 0.2681, 0.694], ["N", 0.2047, 0.9545, 0.5922], ["N", 0.752, 0.4245, 0.9488], ["Al", 0.4634, 0.8583, 0.8962], ["Al", 0.2974, 0.4666, 0.6512], ["N", 0.4098, 0.4956, 0.7656], ["N", 0.9391, 0.0823, 0.7302], ["N", 0.8714, 0.1187, 0.8114], ["Al", 0.5887, 0.6825, 0.6698], ["N", 0.0649, 0.5118, 0.9143], ["N", 0.531, 0.8629, 0.85], ["N", 0.7164, 0.3743, 0.5666], ["Al", 0.3699, 0.5241, 0.5701], ["N", 0.2485, 0.3474, 0.8316], ["N", 0.5453, 0.5852, 0.861], ["N", 0.2335, 0.0079, 0.5083], ["N", 0.8624, 0.7498, 0.5668], ["Al", 0.1909, 0.8927, 0.5431], ["Al", 0.2008, 0.8835, 0.6884], ["Al", 0.7569, 0.4599, 0.898], ["Al", 0.7688, 0.202, 0.7839], ["N", 0.5801, 0.2185, 0.5473], ["N", 0.2742, 0.0986, 0.95], ["N", 0.4594, 0.2366, 0.6292], ["N", 0.243, 0.278, 0.4985], ["Al", 0.6748, 0.8264, 0.8598], ["Al", 0.7192, 0.0458, 0.9079], ["Al", 0.9925, 0.7882, 0.8385], ["N", 0.3165, 0.8972, 0.7924], ["N", 0.7827, 0.9165, 0.7803], ["N", 0.3303, 0.4982, 0.897], ["Al", 0.9613, 0.6502, 0.5984], ["N", 0.6754, 0.0967, 0.6101], ["N", 0.6611, 0.6224, 0.5747], ["N", 0.3246, 0.9201, 0.8843], ["N", 0.8099, 0.2819, 0.7369], ["Al", 0.7171, 0.2524, 0.8664], ["Al", 0.1647, 0.1141, 0.9095], ["Al", 0.9387, 0.9323, 0.9157], ["N", 0.9599, 0.7388, 0.7882], ["Al", 0.0729, 0.0861, 0.7043], ["N", 0.9408, 0.9215, 0.8598], ["Al", 0.8114, 0.6658, 0.8673], ["Al", 0.5211, 0.1617, 0.9169], ["Al", 0.8273, 0.9838, 0.8274], ["N", 0.3936, 0.399, 0.6841], ["N", 0.1542, 0.8232, 0.734], ["N", 0.8829, 0.5117, 0.7728], ["Al", 0.9511, 0.1734, 0.9096], ["N", 0.2073, 0.3664, 0.6244], ["N", 0.3903, 0.4076, 0.4666], ["Al", 0.1202, 0.26, 0.6525], ["Al", 0.5241, 0.6137, 0.6049], ["N", 0.6422, 0.146, 0.7623], ["Al", 0.814, 0.7671, 0.7823], ["Al", 0.0957, 0.312, 0.5084], ["Al", 0.2357, 0.153, 0.5288], ["Al", 0.1389, 0.2527, 0.7482], ["Al", 0.5945, 0.6178, 0.5271], ["Al", 0.8455, 0.4272, 0.7331], ["Al", 0.3048, 0.1027, 0.707], ["N", 0.2244, 0.7496, 0.5591], ["N", 0.4865, 0.7593, 0.6396], ["N", 0.1369, 0.8227, 0.8406], ["N", 0.0527, 0.4984, 0.8237], ["Al", 0.6198, 0.0347, 0.7223], ["Al", 0.0372, 0.7744, 0.4845], ["Al", 0.6337, 0.18, 0.5026], ["Al", 0.5374, 0.1109, 0.6357], ["Al", 0.2169, 0.7358, 0.8063], ["Al", 0.4899, 0.1045, 0.7714], ["N", 0.5773, 0.3592, 0.7197], ["N", 0.9625, 0.286, 0.9512], ["N", 0.3357, 0.8779, 0.969], ["Al", 0.5814, 0.6515, 0.9217], ["N", 0.8615, 0.1676, 0.5671], ["Al", 0.3599, 0.9873, 0.9315], ["N", 0.2259, 0.3746, 0.7561], ["Al", 0.4003, 0.491, 0.9459], ["Al", 0.775, 0.8081, 0.6953], ["Al", 0.4528, 0.2418, 0.5748], ["N", 0.6512, 0.5046, 0.7939], ["Al", 0.1918, 0.956, 0.7648], ["N", 0.8475, 0.1732, 0.6592], ["N", 0.7289, 0.9621, 0.6961], ["Al", 0.0344, 0.695, 0.9194], ["N", 0.4324, 0.3863, 0.5569], ["Al", 0.5375, 0.4714, 0.6854], ["N", 0.1835, 0.0859, 0.8532], ["Al", 0.7672, 0.5125, 0.5787], ["Al", 0.9753, 0.8838, 0.6566], ["N", 0.7367, 0.724, 0.8258], ["Al", 0.3691, 0.7551, 0.5392], ["N", 0.2642, 0.7964, 0.6512], ["Al", 0.7754, 0.7884, 0.9442], ["Al", 0.0606, 0.3571, 0.9145], ["Al", 0.7599, 0.5677, 0.6548], ["N", 0.8378, 0.5288, 0.5274], ["Al", 0.8516, 0.1296, 0.5146], ["N", 0.4124, 0.1774, 0.7325], ["Al", 0.0783, 0.0306, 0.5044], ["N", 0.3276, 0.7089, 0.8421], ["N", 0.6112, 0.1266, 0.4563], ["Al", 0.992, 0.0962, 0.7791], ["N", 0.644, 0.3786, 0.8822], ["Al", 0.1436, 0.443, 0.5809], ["N", 0.7098, 0.7294, 0.9013], ["N", 0.5108, 0.0064, 0.915], ["N", 0.054, 0.9617, 0.7872], ["Al", 0.2067, 0.5631, 0.9213], ["N", 0.2388, 0.1525, 0.659], ["N", 0.0296, 0.0525, 0.9211], ["N", 0.6646, 0.6916, 0.9728], ["N", 0.0918, 0.9752, 0.6681], ["Al", 0.6676, 0.245, 0.7208], ["N", 0.6025, 0.1604, 0.8706], ["N", 0.8892, 0.9604, 0.6124], ["N", 0.3671, 0.7353, 0.7248], ["N", 0.3243, 0.1578, 0.5724], ["Al", 0.7175, 0.2235, 0.5797], ["Al", 0.1519, 0.0551, 0.6277], ["N", 0.7705, 0.981, 0.528], ["N", 0.0413, 0.3579, 0.5579], ["Al", 0.3097, 0.2358, 0.6235], ["N", 0.6162, 0.4724, 0.5025], ["Al", 0.9786, 0.4781, 0.5344], ["N", 0.1873, 0.7167, 0.9185], ["N", 0.9594, 0.6855, 0.874], ["N", 0.559, 0.6008, 0.7143], ["N", 0.1258, 0.6542, 0.4809], ["Al", 0.3127, 0.4611, 0.7245], ["Al", 0.0811, 0.9689, 0.8404], ["N", 0.9409, 0.0393, 0.4796], ["N", 0.581, 0.2428, 0.9569], ["Al", 0.89, 0.9147, 0.5046], ["N", 0.17, 0.6176, 0.7746], ["N", 0.4578, 0.6375, 0.5505], ["Al", 0.1662, 0.6244, 0.5359], ["N", 0.9397, 0.7864, 0.9463], ["N", 0.5486, 0.5128, 0.947], ["N", 0.7227, 0.74, 0.7406], ["N", 0.0193, 0.424, 0.4866], ["N", 0.8576, 0.5583, 0.6164], ["N", 0.4906, 0.3393, 0.8141], ["Al", 0.3729, 0.936, 0.4978], ["Al", 0.2981, 0.3561, 0.881], ["N", 0.4417, 0.719, 0.9178], ["Al", 0.1815, 0.802, 0.6086], ["Al", 0.6767, 0.8586, 0.5302], ["N", 0.2539, 0.5699, 0.6908], ["N", 0.0537, 0.1664, 0.6152], ["Al", 0.7369, 0.7355, 0.5997], ["N", 0.8868, 0.7776, 0.482], ["N", 0.5246, 0.7309, 0.7859], ["N", 0.6586, 0.8616, 0.5823], ["N", 0.1846, 0.0962, 0.7404], ["Al", 0.8424, 0.9701, 0.7321], ["Al", 0.8105, 0.288, 0.9485], ["Al", 0.4755, 0.2211, 0.8479], ["Al", 0.5437, 0.4185, 0.7674], ["Al", 0.3148, 0.7352, 0.9521], ["N", 0.6038, 0.1445, 0.6843], ["Al", 0.568, 0.4455, 0.8428], ["N", 0.3353, 0.7944, 0.4892], ["Al", 0.9335, 0.255, 0.8265], ["Al", 0.3119, 0.2474, 0.9431], ["N", 0.4211, 0.8986, 0.5524], ["N", 0.7978, 0.1846, 0.9091], ["N", 0.3333, 0.9543, 0.7009], ["N", 0.7122, 0.9717, 0.8619], ["Al", 0.014, 0.8364, 0.7512], ["N", 0.0319, 0.7802, 0.6187], ["Al", 0.3503, 0.3649, 0.7917], ["N", 0.7771, 0.5139, 0.7017], ["Al", 0.4274, 0.8027, 0.8179], ["N", 0.7899, 0.9483, 0.9417], ["Al", 0.2243, 0.68, 0.7285], ["Al", 0.5608, 0.0178, 0.8553], ["Al", 0.6257, 0.8388, 0.7659], ["Al", 0.0063, 0.5926, 0.7856], ["N", 0.7302, 0.7267, 0.6545], ["N", 0.77, 0.2507, 0.4923], ["Al", 0.1733, 0.4654, 0.798], ["Al", 0.9586, 0.8585, 0.5801], ["N", 0.056, 0.2498, 0.7003], ["Al", 0.0082, 0.2203, 0.5686], ["N", 0.192, 0.2838, 0.9142], ["Al", 0.9912, 0.5368, 0.867], ["N", 0.2462, 0.496, 0.5424], ["N", 0.4527, 0.9857, 0.6248], ["Al", 0.3168, 0.009, 0.8385], ["Al", 0.4564, 0.6393, 0.7497], ["N", 0.9194, 0.8499, 0.7069], ["N", 0.8354, 0.5167, 0.8615], ["Al", 0.5998, 0.3761, 0.9334], ["Al", 0.6098, 0.6416, 0.8168], ["Al", 0.516, 0.8709, 0.597], ["Al", 0.3308, 0.3937, 0.5148], ["N", 0.5281, 0.9487, 0.751]]}, "structure_after_r2scan": {"lattice_angstrom": [[12.272, 0.0, 0.0], [0.0, 12.272, 0.0], [0.0, 0.0, 34.814]], "sites_fractional": [["Ga", 0.9698, 0.0032, 0.4269], ["Ga", 0.2926, 0.2852, 0.4445], ["Ga", 0.0496, 0.512, 0.4501], ["Ga", 0.2514, 0.7061, 0.4532], ["Ga", 0.4982, 0.0082, 0.4492], ["Ga", 0.722, 0.2056, 0.4364], ["Ga", 0.5249, 0.4305, 0.4577], ["Ga", 0.7476, 0.7312, 0.4495], ["Sb", 0.1429, 0.3841, 0.3968], ["Sb", 0.3703, 0.1239, 0.3989], ["Sb", 0.1216, 0.8639, 0.403], ["Sb", 0.3821, 0.6139, 0.4007], ["Sb", 0.6274, 0.3683, 0.3957], ["Sb", 0.8651, 0.1367, 0.3859], ["Sb", 0.6247, 0.8706, 0.4029], ["Sb", 0.8771, 0.6073, 0.4029], ["Ga", 0.0129, 0.2644, 0.3522], ["Ga", 0.2452, 0.9978, 0.3554], ["Ga", 0.992, 0.7436, 0.3564], ["Ga", 0.2602, 0.507, 0.3522], ["Ga", 0.4942, 0.245, 0.3539], ["Ga", 0.7394, 0.9879, 0.3524], ["Ga", 0.4993, 0.748, 0.3563], ["Ga", 0.7531, 0.5, 0.3537], ["Sb", 0.125, 0.125, 0.3084], ["Sb", 0.375, 0.375, 0.3084], ["Sb", 0.125, 0.625, 0.3084], ["Sb", 0.375, 0.875, 0.3084], ["Sb", 0.625, 0.125, 0.3084], ["Sb", 0.875, 0.375, 0.3084], ["Sb", 0.625, 0.625, 0.3084], ["Sb", 0.875, 0.875, 0.3084], ["Ga", 0.0, 0.0, 0.2644], ["Ga", 0.25, 0.25, 0.2644], ["Ga", 0.0, 0.5, 0.2644], ["Ga", 0.25, 0.75, 0.2644], ["Ga", 0.5, 0.0, 0.2644], ["Ga", 0.75, 0.25, 0.2644], ["Ga", 0.5, 0.5, 0.2644], ["Ga", 0.75, 0.75, 0.2644], ["Sb", 0.125, 0.375, 0.2203], ["Sb", 0.375, 0.125, 0.2203], ["Sb", 0.125, 0.875, 0.2203], ["Sb", 0.375, 0.625, 0.2203], ["Sb", 0.625, 0.375, 0.2203], ["Sb", 0.875, 0.125, 0.2203], ["Sb", 0.625, 0.875, 0.2203], ["Sb", 0.875, 0.625, 0.2203], ["Ga", 0.0, 0.25, 0.1762], ["Ga", 0.25, 0.0, 0.1762], ["Ga", 0.0, 0.75, 0.1762], ["Ga", 0.25, 0.5, 0.1762], ["Ga", 0.5, 0.25, 0.1762], ["Ga", 0.75, 0.0, 0.1762], ["Ga", 0.5, 0.75, 0.1762], ["Ga", 0.75, 0.5, 0.1762], ["Sb", 0.125, 0.125, 0.1322], ["Sb", 0.375, 0.375, 0.1322], ["Sb", 0.125, 0.625, 0.1322], ["Sb", 0.375, 0.875, 0.1322], ["Sb", 0.625, 0.125, 0.1322], ["Sb", 0.875, 0.375, 0.1322], ["Sb", 0.625, 0.625, 0.1322], ["Sb", 0.875, 0.875, 0.1322], ["Ga", 0.0001, 0.0003, 0.0862], ["Ga", 0.2527, 0.2431, 0.0873], ["Ga", 0.9895, 0.5103, 0.086], ["Ga", 0.2481, 0.7525, 0.0854], ["Ga", 0.4992, 0.0027, 0.0881], ["Ga", 0.7461, 0.2556, 0.0853], ["Ga", 0.5034, 0.4991, 0.0912], ["Ga", 0.7558, 0.7447, 0.0862], ["Sb", 0.123, 0.3742, 0.0449], ["Sb", 0.3707, 0.114, 0.042], ["Sb", 0.113, 0.8714, 0.039], ["Sb", 0.3877, 0.6212, 0.0459], ["Sb", 0.6123, 0.3815, 0.0423], ["Sb", 0.8682, 0.122, 0.0385], ["Sb", 0.6409, 0.8928, 0.0447], ["Sb", 0.8602, 0.6151, 0.0361], ["Ga", 0.9975, 0.2543, 0.9995], ["Ga", 0.2561, 0.9742, 0.9947], ["Ga", 0.9432, 0.7901, 0.9988], ["Ga", 0.2764, 0.466, 0.0045], ["Ga", 0.4734, 0.2623, 0.9992], ["Ga", 0.8103, 0.9477, 0.9947], ["Ga", 0.5498, 0.7334, 0.0094], ["Ga", 0.6771, 0.5194, 0.9853], ["Al", 0.3856, 0.8591, 0.6564], ["N", 0.999, 0.2497, 0.8685], ["Al", 0.3967, 0.6041, 0.8712], ["Al", 0.8109, 0.6567, 0.5224], ["Al", 0.227, 0.7779, 0.8731], ["Al", 0.7439, 0.9636, 0.5835], ["Al", 0.5716, 0.3589, 0.5447], ["N", 0.7739, 0.2908, 0.821], ["N", 0.3935, 0.2347, 0.892], ["Al", 0.6832, 0.5737, 0.7348], ["N", 0.6715, 0.7091, 0.5005], ["N", 0.3668, 0.544, 0.62], ["N", 0.0735, 0.143, 0.5239], ["Al", 0.7752, 0.4392, 0.8121], ["N", 0.0423, 0.2127, 0.7898], ["Al", 0.9054, 0.0912, 0.6163], ["N", 0.4313, 0.0663, 0.8204], ["Al", 0.897, 0.1915, 0.7015], ["N", 0.0275, 0.8677, 0.5277], ["Al", 0.3832, 0.8562, 0.7392], ["Al", 0.1266, 0.2145, 0.8352], ["Al", 0.7542, 0.3821, 0.5131], ["N", 0.2787, 0.5659, 0.9627], ["Al", 0.7229, 0.0666, 0.6589], ["N", 0.6039, 0.5169, 0.6426], ["Al", 0.3357, 0.6477, 0.6602], ["N", 0.0509, 0.5542, 0.5659], ["N", 0.354, 0.3472, 0.9735], ["Al", 0.3442, 0.9861, 0.5834], ["Al", 0.4611, 0.2452, 0.6912], ["N", 0.1999, 0.9324, 0.5916], ["N", 0.7408, 0.4097, 0.9478], ["Al", 0.4497, 0.8418, 0.8931], ["Al", 0.2902, 0.4435, 0.6491], ["N", 0.4002, 0.476, 0.7631], ["N", 0.9275, 0.0626, 0.7274], ["N", 0.8592, 0.0995, 0.8091], ["Al", 0.5852, 0.6598, 0.6672], ["N", 0.0599, 0.4889, 0.9037], ["N", 0.519, 0.8444, 0.8473], ["N", 0.7104, 0.3522, 0.5667], ["Al", 0.3646, 0.5029, 0.5695], ["N", 0.2243, 0.3402, 0.829], ["N", 0.5314, 0.5622, 0.8545], ["N", 0.2253, 0.9835, 0.5069], ["N", 0.8567, 0.7245, 0.5669], ["Al", 0.1825, 0.8742, 0.5429], ["Al", 0.1911, 0.8585, 0.6864], ["Al", 0.7247, 0.4584, 0.898], ["Al", 0.7549, 0.1809, 0.7823], ["N", 0.5739, 0.1985, 0.5461], ["N", 0.2643, 0.0824, 0.9475], ["N", 0.451, 0.215, 0.6272], ["N", 0.2394, 0.2583, 0.4967], ["Al", 0.6614, 0.8069, 0.8578], ["Al", 0.7117, 0.0313, 0.9052], ["Al", 0.9798, 0.7717, 0.8351], ["N", 0.3037, 0.8743, 0.7893], ["N", 0.7682, 0.9009, 0.7777], ["N", 0.3255, 0.4796, 0.8929], ["Al", 0.9549, 0.6263, 0.5979], ["N", 0.667, 0.0746, 0.6079], ["N", 0.6575, 0.5998, 0.5736], ["N", 0.3102, 0.9017, 0.8816], ["N", 0.8017, 0.2622, 0.7356], ["Al", 0.703, 0.2374, 0.8657], ["Al", 0.1552, 0.0962, 0.907], ["Al", 0.9283, 0.916, 0.9128], ["N", 0.9442, 0.7243, 0.7845], ["Al", 0.0616, 0.0646, 0.7019], ["N", 0.9294, 0.9028, 0.8568], ["Al", 0.7986, 0.6487, 0.8643], ["Al", 0.5066, 0.1436, 0.9144], ["Al", 0.8135, 0.9649, 0.8252], ["N", 0.3865, 0.3767, 0.6817], ["N", 0.1428, 0.7983, 0.7326], ["N", 0.906, 0.4715, 0.7812], ["Al", 0.9405, 0.1566, 0.9069], ["N", 0.2006, 0.3437, 0.6223], ["N", 0.384, 0.3946, 0.4652], ["Al", 0.1118, 0.2375, 0.6499], ["Al", 0.5205, 0.5908, 0.6039], ["N", 0.6306, 0.1261, 0.7598], ["Al", 0.7985, 0.7535, 0.7798], ["Al", 0.0914, 0.2925, 0.5069], ["Al", 0.2302, 0.1311, 0.5263], ["Al", 0.1293, 0.229, 0.7451], ["Al", 0.5879, 0.5964, 0.5265], ["Al", 0.8443, 0.4042, 0.7352], ["Al", 0.2953, 0.0805, 0.7039], ["N", 0.219, 0.7309, 0.5568], ["N", 0.4821, 0.7373, 0.6378], ["N", 0.1244, 0.8047, 0.8368], ["N", 0.0002, 0.4577, 0.8104], ["Al", 0.608, 0.0165, 0.7193], ["Al", 0.0252, 0.7489, 0.4897], ["Al", 0.6263, 0.1643, 0.5009], ["Al", 0.5296, 0.0899, 0.6334], ["Al", 0.2098, 0.7255, 0.8022], ["Al", 0.4781, 0.0831, 0.7684], ["N", 0.5687, 0.3404, 0.718], ["N", 0.9576, 0.2722, 0.9481], ["N", 0.3217, 0.8601, 0.9662], ["Al", 0.5705, 0.6436, 0.9261], ["N", 0.8554, 0.1462, 0.5654], ["Al", 0.3459, 0.9683, 0.929], ["N", 0.2153, 0.3528, 0.753], ["Al", 0.3907, 0.4745, 0.9427], ["Al", 0.7647, 0.7893, 0.6934], ["Al", 0.4456, 0.2203, 0.5729], ["N", 0.6553, 0.4948, 0.7835], ["Al", 0.1808, 0.9374, 0.762], ["N", 0.8384, 0.1545, 0.6562], ["N", 0.717, 0.9433, 0.6932], ["Al", 0.0238, 0.6795, 0.9134], ["N", 0.4266, 0.3656, 0.5557], ["Al", 0.5282, 0.4503, 0.6828], ["N", 0.1717, 0.0677, 0.85], ["Al", 0.7619, 0.4886, 0.5801], ["Al", 0.9659, 0.863, 0.6545], ["N", 0.7242, 0.7063, 0.8234], ["Al", 0.3649, 0.7347, 0.5377], ["N", 0.2579, 0.772, 0.6495], ["Al", 0.7663, 0.7732, 0.9423], ["Al", 0.0526, 0.3373, 0.9103], ["Al", 0.7622, 0.5454, 0.6568], ["N", 0.8325, 0.5063, 0.5273], ["Al", 0.8421, 0.1092, 0.5133], ["N", 0.4032, 0.1538, 0.7288], ["Al", 0.0704, 0.0092, 0.5034], ["N", 0.3168, 0.6919, 0.839], ["N", 0.6036, 0.1178, 0.4537], ["Al", 0.9778, 0.0773, 0.7765], ["N", 0.6258, 0.3586, 0.8833], ["Al", 0.1375, 0.4215, 0.5793], ["N", 0.6989, 0.7083, 0.9], ["N", 0.4942, 0.9885, 0.9114], ["N", 0.0426, 0.9435, 0.7839], ["Al", 0.198, 0.5449, 0.916], ["N", 0.2301, 0.1309, 0.6564], ["N", 0.0191, 0.036, 0.9183], ["N", 0.6543, 0.6815, 0.9729], ["N", 0.0834, 0.9524, 0.6666], ["Al", 0.6584, 0.2266, 0.7188], ["N", 0.591, 0.1413, 0.8684], ["N", 0.8817, 0.9386, 0.6105], ["N", 0.3539, 0.713, 0.723], ["N", 0.3185, 0.1352, 0.5701], ["Al", 0.712, 0.2019, 0.5789], ["Al", 0.1443, 0.0325, 0.6263], ["N", 0.7595, 0.961, 0.5262], ["N", 0.0359, 0.3364, 0.5561], ["Al", 0.3016, 0.2137, 0.6211], ["N", 0.6112, 0.4507, 0.5027], ["Al", 0.9735, 0.4578, 0.533], ["N", 0.1754, 0.6978, 0.9141], ["N", 0.9489, 0.661, 0.8678], ["N", 0.5472, 0.5813, 0.7109], ["N", 0.1212, 0.6389, 0.4804], ["Al", 0.3056, 0.4369, 0.7216], ["Al", 0.0693, 0.9512, 0.8372], ["N", 0.9327, 0.0191, 0.4789], ["N", 0.5591, 0.223, 0.9555], ["Al", 0.8795, 0.8954, 0.5034], ["N", 0.155, 0.5946, 0.7748], ["N", 0.4524, 0.6169, 0.5504], ["Al", 0.1624, 0.6032, 0.5351], ["N", 0.9302, 0.769, 0.9417], ["N", 0.5402, 0.4993, 0.9448], ["N", 0.7098, 0.7227, 0.7382], ["N", 0.0189, 0.4071, 0.4851], ["N", 0.8563, 0.5302, 0.6174], ["N", 0.4748, 0.3226, 0.813], ["Al", 0.3673, 0.9158, 0.4978], ["Al", 0.2835, 0.3384, 0.8778], ["N", 0.4321, 0.7031, 0.915], ["Al", 0.1748, 0.7795, 0.6072], ["Al", 0.664, 0.8398, 0.5285], ["N", 0.2438, 0.5461, 0.6892], ["N", 0.0467, 0.1429, 0.6128], ["Al", 0.7297, 0.7145, 0.5986], ["N", 0.8788, 0.7566, 0.4825], ["N", 0.5142, 0.711, 0.7828], ["N", 0.6521, 0.8394, 0.5808], ["N", 0.175, 0.0754, 0.7374], ["Al", 0.8291, 0.9523, 0.7295], ["Al", 0.8082, 0.2782, 0.9452], ["Al", 0.4634, 0.1979, 0.8447], ["Al", 0.5367, 0.4016, 0.7659], ["Al", 0.3018, 0.7186, 0.9488], ["N", 0.596, 0.1276, 0.6818], ["Al", 0.5272, 0.4174, 0.8505], ["N", 0.3415, 0.7731, 0.4869], ["Al", 0.9194, 0.2347, 0.824], ["Al", 0.3024, 0.2313, 0.9403], ["N", 0.4173, 0.879, 0.551], ["N", 0.7872, 0.1712, 0.9074], ["N", 0.3221, 0.9314, 0.6983], ["N", 0.7001, 0.9525, 0.8602], ["Al", 0.0019, 0.8217, 0.748], ["N", 0.0254, 0.7583, 0.6177], ["Al", 0.3362, 0.3562, 0.7908], ["N", 0.7901, 0.5078, 0.7066], ["Al", 0.4186, 0.7825, 0.8149], ["N", 0.7802, 0.9332, 0.9391], ["Al", 0.213, 0.6551, 0.7264], ["Al", 0.5496, 0.9983, 0.8537], ["Al", 0.6123, 0.8206, 0.7629], ["Al", 0.0028, 0.5908, 0.7803], ["N", 0.7265, 0.7039, 0.653], ["N", 0.7645, 0.2328, 0.4916], ["Al", 0.1464, 0.4339, 0.7921], ["Al", 0.9508, 0.8349, 0.5791], ["N", 0.0465, 0.2277, 0.6976], ["Al", 0.0025, 0.1982, 0.5664], ["N", 0.1823, 0.2642, 0.9109], ["Al", 0.9679, 0.5108, 0.8616], ["N", 0.2415, 0.4755, 0.5416], ["N", 0.4458, 0.9633, 0.6237], ["Al", 0.3053, 0.99, 0.8362], ["Al", 0.4464, 0.619, 0.7469], ["N", 0.9081, 0.8327, 0.7046], ["N", 0.8132, 0.4976, 0.8605], ["Al", 0.5901, 0.3569, 0.936], ["Al", 0.601, 0.6177, 0.8123], ["Al", 0.5104, 0.8489, 0.5961], ["Al", 0.3258, 0.3743, 0.5139], ["N", 0.5159, 0.9293, 0.7478]]}, "definitions": "The barrier for holes is the channel's valence edge less the insulator's, and that for electrons is the insulator's conduction edge less the channel's. By our own rule, the glass's valence edge passes over one filled level for every 20 anions, which in oxides usually puts it 0.2 to 0.7 eV under the highest, and with nitrogen can put it further. Its conduction edge passes over up to as many empty levels that are spread over fewer than ten atoms.", "run_times": ["r²SCAN and HSE06 on the channel's crystal in our DFT code (8 atoms): 64 s on 16 vCPUs (AMD EPYC).", "melt, quench and vibrations of the glass with PET-MAD, 6 runs (142 atoms): 3,089 to 3,964 s each on 4 vCPUs (AMD EPYC).", "r²SCAN relaxation of the glass in our DFT code, 6 runs (142 atoms): 77 to 174 s each on 16 vCPUs (AMD EPYC, Intel Xeon).", "levels of the glass in our DFT code, once with HSE06 and twice with dielectric-dependent PBE0, 6 runs (142 atoms): 147 to 551 s each on 16 vCPUs (AMD EPYC, Intel Xeon).", "melt and quench of the insulator on the channel with PET-MAD, 10 runs (316 atoms): 843 to 2,237 s each on 16 vCPUs (AMD EPYC, Intel Xeon).", "r²SCAN relaxation of the stack in our DFT code, 10 runs (316 atoms): 329 to 749 s each on 16 vCPUs (AMD EPYC, Intel Xeon)."]}